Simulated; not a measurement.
{"formula": "Hf3Fe2Pd2As4", "space_group": "Pm", "property": "orbital make-up of the electronic states", "method": {"name": "r²SCAN, with Löwdin's projections of the states", "program": "our DFT code", "known_error": "In our tests on 61 crystals, our DFT code and VASP agreed within 0.05 eV on a centre and 1 point on a share nine times in ten, but another choice of orbitals often changes a share by 10 to 60% of itself, and typically moves a centre by 0.1 eV, or by 0.3 for an early metal's d and 0.7 for a metal's p."}, "notes": ["Our DFT code projects the states on free atoms' orbitals, made orthogonal by Löwdin's method, and our own script averages over energy, so counts and shares are approximate.", "A shell's centre is the mean energy of the middle 80% of its filled states, over all its element's atoms, and its marks are the means around their 10% and 90% points. Its count includes its share of the bonds, so a formally empty shell has one too.", "Energies are from the Fermi level, and states are counted down to −12 eV, or −17 for Hf 5d, As 4s and As 4p. A shell may have gaps between its marks, so its centre is a mean and needn't be a level. Weight in a distant band can pull a mark far out, and the centre too.", "Densities of states are of both spins, and are converged to about 5%, except beside narrow peaks and in dips. Those at the Fermi level are averaged over about 0.1 eV, so beside a steep edge they take in its tail.", "The rest of the states lies in shells that aren't named, such as most elements' outer s, or in no orbital, as between the atoms. Most metals' empty p shells aren't projected on, so their neighbours' counts and shares take in part of that weight.", "These states are calculated without spin–orbit coupling, which would split Hf 5d.", "The remaining notes are on the crystal's structure and ground state.", "r²SCAN puts the magnetic metals Cr, Fe and Co too low in energy beside many of their compounds, so one that has been made can seem unstable, most of all where that element is among its competing phases.", "r²SCAN can give a metal moments that are too large, or that the real one lacks, and can choose the wrong order."], "structure": {"cell": {"a": 6.562, "b": 3.822, "c": 7.572, "beta": 88.61}, "sites": [["Hf", "1a", 0, 0, 0], ["Hf", "1a", 0.494, 0, 0.8637], ["Hf", "1b", 0.5859, 0.5, 0.4977], ["Fe", "1a", 0.4369, 0, 0.22], ["Fe", "1b", 0.6545, 0.5, 0.1349], ["Pd", "1a", 0.9008, 0, 0.6182], ["Pd", "1b", 0.202, 0.5, 0.7435], ["As", "1a", 0.2936, 0, 0.5287], ["As", "1a", 0.8076, 0, 0.3027], ["As", "1b", 0.2744, 0.5, 0.082], ["As", "1b", 0.7853, 0.5, 0.8241]], "relaxed_in": "r²SCAN", "starting_structure": "a calculated one from the Open Quantum Materials Database"}, "values": {"filled_shells": {"Hf 5d": {"electrons_per_atom": 3.1, "centre_eV": -3.24, "lower_mark_eV": null, "upper_mark_eV": -0.8}, "Fe 3d": {"electrons_per_atom": 6.8, "centre_eV": -2.75, "lower_mark_eV": -4.8, "upper_mark_eV": -1.0}, "Pd 4d": {"electrons_per_atom": 9.2, "centre_eV": -3.78, "lower_mark_eV": -5.6, "upper_mark_eV": -1.8}, "As 4s": {"electrons_per_atom": 1.5, "centre_eV": -12.19, "lower_mark_eV": -13.2, "upper_mark_eV": -7.7}, "As 4p": {"electrons_per_atom": 3.8, "centre_eV": -4.3, "lower_mark_eV": -6.6, "upper_mark_eV": -1.4}}, "states_at_the_fermi_level_per_eV_per_atom": 0.16, "mean_states_per_eV_per_atom_in_ranges_from_the_fermi_level": {"−1.5 to 0 eV": 0.5, "−0.3 to 0 eV": 0.19, "0 to 0.3 eV": 0.3, "0 to 1.5 eV": 0.56}, "shares_at_the_fermi_level_percent": {"Hf 5d": 40, "Fe 3d": 31, "As 4p": 14, "Pd 4d": 9, "As 4s": 1, "the rest": 5}, "states_at_the_fermi_level_per_eV_per_atom_of_its_element": {"Hf 5d": 0.23, "Fe 3d": 0.27, "Pd 4d": 0.077, "As 4s": 0.005, "As 4p": 0.062}}, "ground_state": {"method": "r²SCAN", "program": "our DFT code", "energy_above_hull_meV_per_atom": 40, "magnetic_order": "ferromagnetic"}, "notes_on_the_results": {"notes": ["Part of Hf 5d lies far down, among the s bands, which pull its lower mark down to −8.5 eV, so that isn't given as a value.", "Within 1.5 eV of the Fermi level the density of states, per eV and atom and averaged over about 0.1 eV, is highest (0.79) at −1.20 eV. Within 1.5 eV of the Fermi level it is lowest (0.15) at −0.05 eV."]}, "run_times": {"this_property": ["Our DFT code, r²SCAN single point with density of states (11 atoms, 270 k-points, 1,530-point k-mesh for the density of states, spin-polarised): 2.9 min on 16 vCPUs (AMD EPYC)."]}}